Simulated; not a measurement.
{"formula": "MgMn2S4", "space_group": "P2/m", "property": "magnetic ordering temperature, exchange couplings and magnons", "method": {"name": "r²SCAN fit to collinear orders' energies, with a classical Monte Carlo", "program": "The DFT code and UppASD 6.0.2", "known_error": "On insulators in our tests, it came within a quarter of the measured ordering temperature for 8 of 17, and was mostly too high."}, "notes": ["These values belong to the calculated collinear order, which may well not be the real one, and another order would have others.", "The couplings are from the energies of collinear orders, with the relaxed crystal held. 30 runs were made, in cells of up to 28 atoms. The k-meshes have 40 to 150 points. The order's distortion, which is averaged out of the structure, is left out of these runs too. It lowers the calculated order, so the model can understate that order's stability and its ordering temperature.", "The Curie–Weiss temperature is much rougher than an ordering temperature, and can have the wrong sign where couplings compete.", "A coupling's neighbours are the number of such pairs that an atom of its first site has, on average.", "With the same couplings, quantum spins S would have mean-field and Curie–Weiss temperatures (S + 1)/S times as large as these classical ones.", "For Cr, Mn, Fe and Ni, r²SCAN's couplings are about 1.2 to 2.2 times too strong (judging by Alaei et al., arXiv:2504.15764). Classical spins order too low, which partly hides that in the temperature.", "An element's sites are numbered as they come in the structure.", "The remaining notes are on the crystal's structure and ground state.", "r²SCAN can choose the wrong magnetic order, or give one to a crystal that really has none."], "caution": "Some of these results are doubtful; see the notes after them.", "values": {"neel_temperature_K": null, "mean_field_temperature_K": null, "curie_weiss_temperature_K": 76, "model_keeps_the_order": null, "magnon_bandwidth_meV": null, "mean_spins_with_what_they_induce_μB": {"Mn1": 4.0, "Mn2": 4.0}, "chief_couplings": [{"pair": "Mn1–Mn1", "distance_Å": 3.4, "neighbours": 2, "spins": "opposed", "J_meV": -24.9}, {"pair": "Mn2–Mn2", "distance_Å": 3.4, "neighbours": 2, "spins": "opposed", "J_meV": -20.4}, {"pair": "Mn1–Mn2", "distance_Å": 4.64, "neighbours": 4, "spins": "half opposed", "J_meV": 6.0}, {"pair": "Mn1–Mn2", "distance_Å": 4.76, "neighbours": 4, "spins": "half opposed", "J_meV": 8.5}, {"pair": "Mn1–Mn2", "distance_Å": 6.77, "neighbours": 4, "spins": "half opposed", "J_meV": 1.7}]}, "structure": {"cell": {"a": 6.032, "b": 3.404, "c": 6.354, "beta": 91.73}, "sites": [["Mg", "1a", 0, 0, 0], ["Mn", "1d", 0.5, 0, 0], ["Mn", "1f", 0, 0.5, 0.5], ["S", "2m", 0.205, 0, 0.6658], ["S", "2n", 0.2886, 0.5, 0.1599]], "relaxed_in": "r²SCAN", "starting_structure": "a calculated one from the Materials Project"}, "ground_state": {"method": "r²SCAN", "program": "dft", "energy_above_hull_meV_per_atom": 77, "magnetic_order": "antiferromagnetic"}, "notes_on_the_results": {"notes": ["They are fitted to E = −Σ J e·e over pairs of unit vectors, so a positive J favours parallel spins. There are 16 couplings, out to 7.2 Å, which take in those of longer bonds. Of the couplings, 11 are too small to tell from none, and taken as none. The fit misses the energies by 2.2 meV per spin, where those energies span 82 meV per spin. With only 7 of the couplings it misses by 2.7, so the others may be standing in for something else, and the results are rough.", "All of one atom's couplings add up to: Mn1 +49.7, Mn2 +40.7 meV. In such a sum each counts as positive where it favours this order. In the model, parallel spins lie 13 meV per spin above this order, with the structure held.", "Cooled in UppASD, the model ends in a spiral or canted state, 2.1 meV per spin below this order. That gain is 8.4% of the cooled state's energy. In that state the Mn1–Mn2 pairs at 4.64 Å that are opposed in this order have a mean cosine of +0.22, and the Mn1–Mn2 pairs at 4.76 Å that are opposed in this order have a mean cosine of +0.22. The gain is under twice what the fit misses its own energies by, so it doesn't show which state is really lower.", "In a classical Monte Carlo (UppASD) the cooled state orders at 57 K, against 194 K in mean field. Since that state isn't the collinear order that was calculated, neither of its temperatures is given as a value.", "The remaining notes are on the crystal's structure and ground state.", "The crystal's relaxation began in space group Pm with 7 atoms in the primitive cell, and ended within 0.03 Å of the higher symmetry of space group P2/m.", "Another structure of this formula, one from the Materials Project in space group Imma, lies 35 meV per atom below the crystal.", "In its magnetic order, a distortion shifts atoms by up to 0.01 Å, which is averaged out in the structure that is given.", "Without a U, the gap in r²SCAN of a compound with moments on an open d shell can be several times too narrow."]}, "run_times": {"this_property": ["r²SCAN single point, 28 runs (spin-polarised): from 7 s (14 atoms, 84 k-points) to 25 s (28 atoms, 45 k-points) on 16 vCPUs, summing to 6.1 min.", "r²SCAN single point, 2 runs (7 atoms, 150 k-points, spin-polarised): 11 to 12 s each on 4 vCPUs (Intel Xeon).", "UppASD, classical Heisenberg Monte Carlo temperature scan with the model's ground state (4 spins and 28 couplings per cell, supercells of some thousands of spins): 36 s on 16 vCPUs (AMD EPYC).", "Together these used 1.8 vCPU-hours."]}}